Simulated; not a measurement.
{"formula": "SrGe2F6", "space_group": "C2/c", "property": "refractive index and optical absorption", "method": {"name": "r²SCAN by independent particles, moved to HSE06's gap, without excitons, local fields, phonons or spin–orbit coupling", "program": "dft", "known_error": "In our tests on 54 crystals with direct gaps over 1.2 eV, it missed the refractive index measured below the gap by 3% on average, while Abbe numbers were about a quarter too high, and absorption near the edge was often only half the measured."}, "notes": ["The onsets rest on HSE06's gap, which is too narrow in such halides, and leave out excitons, which lower a real edge and so take back part of that error. In our tests on five, that gap lay from 1.5 eV under the measured edge of absorption to 0.3 above it.", "Coordinates of k are in the reciprocal axes of the conventional cell.", "The remaining notes are on the crystal's structure and ground state.", "The gap of a halide in r²SCAN is typically 25 to 35% too narrow, by our tests."], "structure": {"cell": {"a": 10.221, "b": 11.453, "c": 7.892, "beta": 132.78}, "sites": [["Sr", "4e", 0, 0.0772, 0.25], ["Ge", "8f", 0.1314, 0.3818, 0.1392], ["F", "8f", 0.1193, 0.0897, 0.6774], ["F", "8f", 0.1726, 0.2333, 0.259], ["F", "8f", 0.1812, 0.4427, 0.3958]], "relaxed_in": "r²SCAN", "starting_structure": "a calculated one from the Alexandria database"}, "values": {"refractive_index_at_long_wavelengths": 1.55, "electronic_permittivity": 2.4, "refractive_index_at_589_nm": 1.57, "refractive_index_at_589_nm_by_polarisation": {"at 31° from c": 1.53, "at 11° from a": 1.58, "along b": 1.61}, "birefringence_at_long_wavelengths": 0.07, "birefringence_at_589_nm": 0.084, "abbe_number": 32, "onset_of_direct_absorption_at_1_per_μm_eV": 5.42, "onset_above_band_gap_eV": 0.08, "onset_of_direct_absorption_at_10_per_μm_eV": 5.53, "direct_absorption_at_589_nm_per_μm": 0, "efficiency_of_an_ideal_solar_cell_0.5_μm_thick_by_direct_absorption_percent": 0.0}, "ground_state": {"method": "r²SCAN", "program": "dft", "energy_above_hull_meV_per_atom": 87, "magnetic_order": "none"}, "notes_on_the_results": {"notes": ["Every transition is moved up by 0.72 eV, which makes the least direct gap 5.42 eV, as in HSE06. The band gap in HSE06 is 5.34 eV, and without phonons nothing is absorbed between the two.", "The transition across r²SCAN's least direct gap, at a point near k = (0.15, 0, 0.1), is allowed: its Kane energy 2|p|²/m is 1.30 eV, as a mean over polarisations.", "Some polarisation reaches 1 per μm at 5.42 eV, and at 5.74 eV all of them do, a spread of 0.32 eV. The first polarisation lies along b and the last perpendicular to the ab plane, 90° apart.", "Up to 12 eV, the mean ε₂, smoothed by 0.1 eV, has peaks of 2.1 at 5.9 eV, 2.0 at 6.5 eV, 3.2 at 7.4 eV and 1.5 at 9.3 eV."]}, "run_times": {"this_property": ["HSE06 single point with band energies (18 atoms, 16 k-points, bands at 4 k-points): 17 s on 16 vCPUs (AMD EPYC).", "r²SCAN single point with independent-particle optics (18 atoms, 60 k-points, 157 bands, k·p interpolation between the k-points): 86 s on 4 vCPUs (AMD EPYC).", "r²SCAN single point with independent-particle optics (18 atoms, 60 k-points, 1 k-point for the optics, 50 empty bands): 31 s on 4 vCPUs (AMD EPYC).", "Together these used 12 vCPU-minutes."]}}